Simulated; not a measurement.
{"formula": "CeCl2F2", "space_group": "Cmmm", "property": "band gap", "method": {"name": "HSE06, without phonons or spin–orbit coupling, but for the values that name the coupling", "program": "dft", "known_error": "In our three tests on gaps that end in an empty f level, HSE06 without spin–orbit coupling lay 0 to 1.1 eV above the measured optical gap."}, "notes": ["HSE06's band edges were sought on its k-mesh, at points where the ground state's bands lie at or near their edges, and where its own levels pointed to a narrower gap. So a place that symmetry doesn't fix is usually taken from those bands, and is only rough.", "The change that spin–orbit coupling makes to the gap is from HSE06 made self-consistent with it.", "Coordinates of k are in the reciprocal axes of the conventional cell."], "values": {"band_gap_eV": 2.13, "gap_type": "indirect", "valence_top_at": "Γ", "conduction_bottom_at": "near k = (0.4, 0, 0.48)", "least_direct_gap_eV": 2.27, "least_direct_gap_at": "Γ", "band_gap_with_spin_orbit_eV": 2.04, "least_direct_gap_with_spin_orbit_eV": 2.2}, "structure": {"cell": {"a": 4.551, "b": 11.426, "c": 3.824}, "sites": [["Ce", "2a", 0, 0, 0], ["Cl", "4i", 0, 0.3621, 0], ["F", "4j", 0, 0.1065, 0.5]], "relaxed_in": "r²SCAN+rVV10", "starting_structure": "a calculated one from the Alexandria database"}, "ground_state": {"method": "r²SCAN+rVV10", "program": "dft", "energy_above_hull_meV_per_atom": 76, "band_gap_eV": 1.1, "magnetic_order": "none"}, "run_times": {"this_property": ["HSE06 single point with band energies (5 atoms, 189 k-points, bands at 8 k-points): 91 s on 16 vCPUs (Intel Xeon).", "r²SCAN+SOC single point with band energies (5 atoms, 75 k-points, with a search for the band edges over many further k-points): 9 s on 16 vCPUs (Intel Xeon).", "HSE06+SOC single point with band energies (5 atoms, 189 k-points, bands at 2 k-points): 3.5 min on 16 vCPUs (Intel Xeon).", "r²SCAN single point, 2 runs (5 atoms): 6 s (90 k-points) and 11 s (384 k-points) on 4 vCPUs (Intel Xeon).", "r²SCAN single point with band energies, 2 runs (5 atoms, 90 k-points): 8 s (bands at 35 k-points) and 12 s (bands at 116 k-points) on 4 vCPUs (Intel Xeon).", "Together these used 85 vCPU-minutes."]}}